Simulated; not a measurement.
{"formula": "In2VCl2F2", "space_group": "C2/m", "property": "relaxed structure and formation energy", "method": {"name": "r²SCAN+U+rVV10 (U = 1 eV on V)", "program": "dft", "known_error": "On oxides and halides with a U in our tests, it missed measured formation enthalpies by 0.03 eV per atom and volumes by 2% on average. Its competing phases and elements may have used any of our builds. Put on one zero, their energies agreed within 0.13 meV per atom in nine of ten, but about one magnetic run in fifty ended in another state."}, "notes": ["A learned potential took the relaxation's first steps, and DFT finished it. No distortion of lower symmetry was looked for, except any that an order of spins or orbitals brings, so the crystal may be unstable against one.", "The hull is built from a list of measured and predicted phases of these elements, in the same method. Most of those were relaxed by a learned potential and then loosely by DFT, which in a few left the potential's cell as it was.", "The energies of the metals with a U, and of O₂, F₂ and Cl₂, each have a shift that is fitted to measured formation enthalpies.", "In our tests on fluorides of Cr and Co, the method favoured the metal's higher valence by about 0.2 eV per metal atom, which bears on the energy above the hull.", "The formation energy is relative to fcc In, V's fitted energy, Cl₂'s fitted energy and F₂'s fitted energy.", "Our list of phases has no other structure of this formula, so none was compared.", "Its gap is called direct or indirect in the zone of the magnetic cell, which is twice as large as the crystal's primitive cell and folds its bands.", "In our tests on five chlorides and bromides, the gap in r²SCAN with a U was up to 1.5 eV too narrow. We have tested no fluoride, whose gap may be several eV too narrow.", "r²SCAN+U+rVV10 can choose the wrong magnetic order, or give one to a crystal that really has none."], "values": {"formation_energy_eV_per_atom": -1.781, "energy_above_hull_meV_per_atom": 47, "band_gap_eV": 1.3, "gap_is_direct": false, "least_direct_gap_eV": 1.39, "density_g_per_cm3": 4.36, "volume_Å3_per_atom": 21.19, "magnetic_order": "antiferromagnetic", "kind_of_order_is_decided_in_this_method": true, "net_moment_μB_per_formula_unit": 0.0, "dimensions_of_bonding": 2, "is_polar": false, "nearest_neighbours_Å": {"V–F": 2.08, "In–F": 2.45, "V–Cl": 2.49}, "neighbours": {"In": "3 F (1 at 2.45 and 2 at 2.51 Å) and 1 Cl at 3.14 Å [InF₃Cl, all to one side, with angles of 68, 69, 90 and 119°; 2 more Cl at 3.57 Å]", "V": "2 F at 2.08 Å (180° apart) and 4 Cl at 2.49 Å [VF₂Cl₄ octahedron]", "Cl": "2 V at 2.49 Å (90° apart) and 1 In at 3.14 Å", "F": "1 V at 2.08 Å and 3 In (1 at 2.45 and 2 at 2.51 Å)"}, "shortest_distances_of_other_pairs_Å": {"In–In": 3.53, "V–V": 3.53, "In–V": 3.78}, "lowest_mixture_of_other_formulas": [{"formula": "In7Cl9", "space_group": "Pa-3", "share_of_atoms": 0.508, "formation_energy_eV_per_atom": -1.074, "structure_is_from": "the Materials Project"}, {"formula": "VF2", "space_group": "P4_2/mnm", "share_of_atoms": 0.429, "formation_energy_eV_per_atom": -2.994, "structure_is_from": "the Materials Project"}, {"formula": "In", "share_of_atoms": 0.064}], "energy_above_that_mixture_meV_per_atom": 47}, "structure": {"cell": {"a": 12.476, "b": 3.534, "c": 8.093, "beta": 123.74}, "sites": [["In", "4i", 0.1664, 0, 0.7277], ["V", "2a", 0, 0, 0], ["Cl", "4i", 0.4228, 0, 0.7413], ["F", "4i", 0.1801, 0, 0.0421]], "relaxed_in": "r²SCAN+U+rVV10 (U = 1 eV on V)", "before_relaxation": {"source": "a calculated one from the Alexandria database", "space_group": "C2/m", "cell": {"a": 12.769, "b": 3.753, "c": 8.186, "beta": 122.81}, "sites": [["In", "4i", 0.1735, 0, 0.7326], ["V", "2a", 0, 0, 0], ["Cl", "4i", 0.4331, 0, 0.7516], ["F", "4i", 0.1818, 0, 0.0514]]}}, "notes_on_the_results": {"notes": ["Through its 1 Cl and 3 F, In shares edges with 2 In and 2 V, and corners with 2 In (In–F–In 90°) and 1 V. Through its 4 Cl and 2 F, V shares edges with 4 In and 2 V, and corners with 2 In.", "The strongest bonds, judged by their lengths, form layers, and the shortest contact between those is In–In at 3.72 Å.", "Occupations of the d shells' natural orbitals, out of 1 for each spin, with U = 1 eV on V: V, majority 0.99 × 2, 0.98, 0.16, 0.13 and minority 0.13, 0.11, 0.04, 0.03 × 2."]}, "run_times": {"relaxation_and_ground_state": ["The learned potential PET-OMat, first guess at the structure, which DFT may not use (7 atoms): 8 s on 4 vCPUs (Intel Xeon).", "r²SCAN+U+rVV10 single point, 9 runs: from 8 s (7 atoms, 81 k-points, light settings) to 26 s (7 atoms, 128 k-points, spin-polarised, light settings) on 4 vCPUs, summing to 2.2 min.", "r²SCAN+U+rVV10 single point, 3 runs (spin-polarised, light settings): from 5 s (14 atoms, 40 k-points) to 12 s (28 atoms, 32 k-points) on 16 vCPUs (AMD EPYC), summing to 27 s.", "r²SCAN+U+rVV10 relaxation, 5 runs (spin-polarised): from 8 s (7 atoms, 240 k-points, 2 steps) to 17 s (14 atoms, 144 k-points, 2 steps) on 16 vCPUs, summing to 56 s.", "r²SCAN+U+rVV10 single point with band energies, 4 runs (14 atoms, 144 k-points, spin-polarised): from 19 s (bands at 150 k-points) to 23 s (bands at 45 k-points) on 16 vCPUs (AMD EPYC), summing to 83 s.", "Together these used 53 vCPU-minutes."]}}